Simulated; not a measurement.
{"formula": "C7H15NO5", "space_group": "P2_1", "property": "effective masses", "method": {"name": "r²SCAN+rVV10 without spin–orbit coupling or phonons, as the bare bands' conductivity masses, averaged over each edge's carriers at 300 K", "program": "The DFT code and BoltzTraP2 26.3.1"}, "notes": ["A carrier's mass is the harmonic mean over directions.", "The distance to the next band is the least at one k-point, among the states within 0.1 eV of the edge.", "A density-of-states mass gives the effective density of states at 300 K, and can lie under the conductivity mass where a band isn't parabolic.", "Values are capped at 50 mₑ. A heavier mass is only rough, and the interpolation's noise can make it far too light.", "Coordinates of k are in the reciprocal axes of the conventional cell.", "The remaining notes are on the crystal's structure and ground state.", "In a crystal of molecules, the gap in r²SCAN+rVV10 was typically 35 to 45% narrower than by G₀W₀ in our tests."], "caution": "Some of these results are doubtful; see the notes after them.", "values": {"electron_mass_mₑ": 3.8, "electron_masses_by_direction_mₑ": {"along a": 1.6, "along b": 5.4, "normal to the ab plane": "over 50"}, "electron_density_of_states_mass_mₑ": 4.5, "effective_density_of_conduction_states_at_300_K_per_cm3": 2.4e+20, "conduction_bottom_at": "zone-boundary point k = (0.5, 0, −0.5)", "distance_to_the_next_conduction_band_eV": 0.04, "hole_mass_mₑ": "over 50", "hole_masses_by_direction_mₑ": {"along b": "over 50", "at 13° from [101]": "over 50", "at 27° from [10−1]": "over 50"}, "hole_density_of_states_mass_mₑ": 28, "effective_density_of_valence_states_at_300_K_per_cm3": 3.6e+21, "valence_top_at": "near k = (0.12, 0, 0.07)", "distance_to_the_next_valence_band_eV": 0.0}, "structure": {"cell": {"a": 5.089, "b": 7.163, "c": 11.08, "beta": 91.62}, "sites": [["C", "2a", 0.0045, 0, 0.1257], ["C", "2a", 0.0944, 0.7986, 0.143], ["C", "2a", 0.1523, 0.7611, 0.2762], ["C", "2a", 0.2055, 0.1375, 0.1754], ["C", "2a", 0.2452, 0.8756, 0.547], ["C", "2a", 0.3647, 0.8961, 0.3232], ["C", "2a", 0.4549, 0.8608, 0.4528], ["H", "2a", 0.0285, 0.2842, 0.6738], ["H", "2a", 0.034, 0.5282, 0.9699], ["H", "2a", 0.0625, 0.2034, 0.8871], ["H", "2a", 0.1342, 0.524, 0.3586], ["H", "2a", 0.1154, 0.1176, 0.3584], ["H", "2a", 0.1819, 0.5197, 0.8291], ["H", "2a", 0.1359, 0.2814, 0.1727], ["H", "2a", 0.3157, 0.905, 0.7908], ["H", "2a", 0.3261, 0.82, 0.0016], ["H", "2a", 0.3881, 0.1296, 0.1264], ["H", "2a", 0.388, 0.4589, 0.5218], ["H", "2a", 0.4313, 0.1809, 0.3331], ["H", "2a", 0.4746, 0.0417, 0.8752], ["H", "2a", 0.4535, 0.2234, 0.5439], ["H", "2a", 0.4662, 0.3792, 0.7345], ["O", "2a", 0.0562, 0.9847, 0.5255], ["O", "2a", 0.2414, 0.5762, 0.2933], ["O", "2a", 0.2753, 0.7819, 0.6436], ["O", "2a", 0.3309, 0.7592, 0.0816], ["O", "2a", 0.3365, 0.9471, 0.8742], ["N", "2a", 0.2738, 0.0938, 0.3046]], "relaxed_in": "r²SCAN+rVV10", "starting_structure": "a measured one from the Crystallography Open Database"}, "ground_state": {"method": "r²SCAN+rVV10", "program": "dft", "energy_above_hull_meV_per_atom": 114, "magnetic_order": "none"}, "notes_on_the_results": {"notes": ["Electrons, whose edge lies at the zone-boundary point k = (0.5, 0, −0.5): 1.65 mₑ along a, 5.43 along b and 460 normal to the ab plane, with a harmonic mean of 3.78. Their density-of-states mass, with all bands and valleys, is 4.53 mₑ. At the edge's own wavevector, the next band lies 0.22 eV higher. Among the states within 0.1 eV of the edge, that vertical distance falls to about 0.04 eV.", "Holes, whose edge lies at a point near k = (0.12, 0, 0.07): 52 mₑ along b, 97 at 13° from [101] and 130 at 27° from [10−1], with a harmonic mean of 80. Their density-of-states mass, with all bands and valleys, is 27.5 mₑ. At the edge's own wavevector, the next band lies 0.05 eV lower. Among the states within 0.1 eV of the edge, that vertical distance falls to zero.", "HSE06 puts the valence top at zone-boundary point k = (0, 0, 0.5), so the holes' masses may differ from these."], "on_the_method": {"known_error": "We have no test on crystals of molecules or on bands as narrow as its electrons' and holes', whose masses depend strongly on the functional, and whose real carriers often hop as small polarons."}}, "run_times": {"this_property": ["r²SCAN+rVV10 single point with band energies, 6 runs (56 atoms, 24 k-points): from 8 s (bands at 1 k-point) to 63 s (bands at 320 k-points) on 16 vCPUs (Intel Xeon), summing to 4.5 min.", "BoltzTraP2, band interpolation and Boltzmann transport (56 atoms, 8 bands, 333 irreducible k-points): 4 s on 4 vCPUs (AMD EPYC).", "Together these used 72 vCPU-minutes."]}}